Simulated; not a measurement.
{"formula": "CsPrMo2O8", "space_group": "Pccm", "property": "electronic permittivity and Born charges", "method": {"name": "HSE06 perturbation theory, with the ions held, on the structure from r²SCAN", "program": "our DFT code", "known_error": "In our tests of HSE06 on 19 crystals without moments, the electronic permittivity was typically 2% from the measured one, and at worst 35% too low, but no tested crystal had 4f in the core."}, "notes": ["The indices and the reflectance, at normal incidence, hold well below the gap and above the vibrations, and the polarisability is by Clausius and Mossotti's relation. A single permittivity is a mean over directions, and the single index and the reflectance follow from the mean electronic permittivity. The principal indices are listed lowest first, and the birefringence is their spread.", "Tensors have x along a and y in the plane of a and b, and a Born tensor is that of the atom at its site's listed position, with a row for each direction of the field. An element's sites are numbered in the structure's order.", "The structure's stability wasn't tested in HSE06.", "The remaining notes are on the crystal's structure and ground state.", "Pr is calculated as trivalent, with its 4f electrons held in the core, so their moment and levels are left out. Its PAW file is pslibrary's, regenerated with an added f projector that was set by agreement with VASP.", "Pr's filled 4f level can really lie above the anions' bands, and narrow the gap greatly.", "The gap in r²SCAN is usually too narrow, unless a real 4f level lies inside it."], "caution": "Some of these results are doubtful; see the notes after them.", "structure": {"cell": {"a": 5.139, "b": 9.659, "c": 8.322}, "sites": [["Cs", "2e", 0, 0, 0.25], ["Pr", "2g", 0, 0.5, 0.25], ["Mo", "4q", 0.4814, 0.2991, 0], ["O", "4q", 0.2581, 0.5711, 0], ["O", "4q", 0.376, 0.862, 0], ["O", "8r", 0.27, 0.3075, 0.1687]], "relaxed_in": "r²SCAN", "starting_structure": "a measured one from the Crystallography Open Database"}, "values": {"electronic_permittivity": 3.25, "refractive_index": 1.8, "principal_refractive_indices": [1.768, 1.817, 1.822], "birefringence": 0.054, "reflectance_below_the_gap": 0.082, "electronic_polarisability_Å3_per_formula_unit": 21.1, "electronic_permittivity_tensor": [[3.32, 0, 0], [0, 3.13, 0], [0, 0, 3.3]], "born_charges_e": [{"site": "Cs", "mean": 1.49, "tensor": [[1.43, 0, 0], [0, 1.82, 0], [0, 0, 1.21]]}, {"site": "Pr", "mean": 4.27, "tensor": [[5.15, 0, 0], [0, 3.4, 0], [0, 0, 4.26]]}, {"site": "Mo", "mean": 4.45, "tensor": [[4.36, 0.24, 0], [-0.36, 4.08, 0], [0, 0, 4.91]]}, {"site": "O1", "mean": -2.06, "tensor": [[-2.59, -1.36, 0], [-1.08, -1.93, 0], [0, 0, -1.65]]}, {"site": "O2", "mean": -1.51, "tensor": [[-1.14, 1.01, 0], [1.0, -2.58, 0], [0, 0, -0.82]]}, {"site": "O3", "mean": -1.88, "tensor": [[-1.96, 0.46, 1.22], [0.37, -1.08, -0.33], [1.27, -0.44, -2.59]]}]}, "ground_state": {"method": "r²SCAN", "program": "our DFT code", "energy_above_hull_meV_per_atom": 0, "magnetic_order_without_4f_moments": "none"}, "notes_on_the_results": {"notes": ["The field's k-mesh was a little too coarse. So HSE06's response is corrected by two thirds of the change that r²SCAN shows from that mesh to a converged one, since HSE06's electronic permittivity changed by about that share in our tests. Uncorrected, the mean electronic permittivity is 3.23."]}, "run_times": {"this_property": ["Our DFT code, HSE06 single point (24 atoms, 8 k-points): 83 s on 16 vCPUs (Intel Xeon).", "Our DFT code, HSE06 DFPT permittivity and Born charges with their ground state (24 atoms, 8 k-points): 14 min on 16 vCPUs (Intel Xeon).", "Our DFT code, r²SCAN DFPT permittivity and Born charges with their ground state, 2 runs (24 atoms): 61 s (8 k-points) and 2.1 min (24 k-points) on 16 vCPUs.", "Together these used 4.9 vCPU-hours."]}}